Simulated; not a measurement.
{"material": "amorphous TiO₂", "defect": "Ge in place of Ti", "method": "These results are calculated by density functional theory, in the hybrid HSE06 unless a key names another functional. The film is modelled by 6 periodic cells, with no surface, which were chosen from 8 for a low energy and a wide gap. First the learned potential PET-MAD-S 1.6 quenched them from the melt at about 50 K/ps, with springs to keep hot anions from pairing. r²SCAN then aged each by keeping whichever of over 100 local disturbances lowered it, and r²SCAN+rVV10 relaxed it to zero stress. Plain r²SCAN then relaxed its atoms once more. Each site is a random Ti atom of a cell. The film only relaxes about the defect, and isn't melted or annealed with it, so an impurity that was there during growth may be bonded otherwise. Our plane-wave PAW DFT code relaxed each charge at fixed volume and spin, first in r²SCAN (500 eV) from distorted starts and from the neighbouring charges' structures, and then in HSE06 (450 eV) from the best of those, at Γ. Spin–orbit coupling and zero-point motion are left out. Charged cells have Kumagai and Oba's correction, and vertical levels that of Gake et al., both in our own code, with the film's dielectric constants from perturbation theory in r²SCAN, at Γ in one to three of its cells.", "known_error": "In our tests, mostly on vacancies, H and main-group guests in oxides and nitrides, a site's thermodynamic level in HSE06 moved by 0.05 eV in VASP at the same structures (root mean square), by 0.2 in a cell four times as large, and by 0.2 with 60% more starts, which moved a mean of six sites by 0.1. Most hardly moved, and a few by 1 eV or more. Those starts moved HSE06's vertical levels by 0.4 eV, and formation energies in both HSE06 and r²SCAN by 0.2, apart from two sites in Si₃N₄. Where we compared them, HSE06's gaps of such cells lay from about 1.5 eV under measured ones (SiO₂ and AlN) to about 1 over (Nb₂O₅), so whether a level near an edge is in a real film's gap isn't settled.", "check_against_measurements": "In HSE06, eleven vertical levels in amorphous oxides were 0.9 eV from measured absorption, photoemission and detrapping energies (root mean square), which misses our bar of 0.6, though an absorption also has the attraction that these leave out. The error in a change was 1.2 eV, against 2.1 for predicting none. HSE06's thermodynamic levels in two silicate glasses failed against redox potentials in melts: under 80% of pairs were in order, and changes were worse than predicting none. A melt compensates each charge and these cells don't, and the errors follow the defect's charge, by about 1 eV for each unit.", "definitions": "A level is the Fermi level at which two relaxed charges are equal in energy, whatever barrier lies between them. A vertical level keeps the atoms of its first charge, and has no attraction between electron and hole. Each method's edges are its own highest filled and lowest empty levels of the same cell with nothing added. They can be tail states, and they and the film's own traps can lie on the miscoordinated atoms that a fast quench leaves. U is the level at which a charge gains an electron less that at which it loses one. It is given only at sites where every carrier is on or beside the defect, and the spin on the Ge changes in both steps with no bond between anions made or broken, so its mean needn't be the difference of the mean levels. A carrier counts as spread if under about half of it lies in a sphere of 15 atoms' volume. So small a cell can't hold a shallow, hydrogen-like state. A state with no unpaired electron is spin-restricted. Each method has its own state of each charge, which is the lowest that it found, except that one with a spread carrier has to be 0.7 eV lower to count, and one with a carrier trapped elsewhere 0.5 eV. Charges that weren't tried can be lower, as the film itself can trap further carriers. A bond is any contact within 0.45 Å of the covalent radii's sum that no third atom bridges at over 80°. Formation energies have the Fermi level at the method's own valence edge, and exchange atoms with Ge and ω-Ti. They leave out what the glass itself gained, where undoing the defect shows a gain. If the Ge held all the change, its formal valence would be the charge plus 4. An atom's spin or share is that in its Voronoi cell.", "charges_tried": ["+1", "0", "−1", "−2"], "site": "3 of 6", "place_angstrom": [3.83, 9.94, 8.34], "bonds_of_the_Ti_that_was_there_in_r2scan": "O at 1.86, O at 1.87, O at 1.92, O at 1.93, O at 1.99 Å", "the_host_cells_atoms_by_number_of_bonds_in_r2scan": {"O": {"2": 15, "3": 51, "4": 6}, "Ti": {"5": 11, "6": 23, "7": 2}}, "structure_before_relaxing_made_from_the_r2scan_host": {"lattice_angstrom": [[10.487, 0.106, 0.014], [0.114, 10.981, 0.241], [0.017, 0.239, 10.713]], "positions_angstrom": {"O1": [6.76, 10.45, 10.22], "O2": [5.53, 4.83, 2.28], "O3": [4.77, 5.55, 10.15], "O4": [4.25, 8.07, 8.54], "O5": [6.57, 1.28, 1.33], "O6": [2.35, 3.66, 6.35], "O7": [2.44, 10.53, 4.53], "O8": [7.01, 5.62, 9.1], "O9": [0.89, 9.74, 0.11], "O10": [2.96, 9.18, 2.09], "O11": [5.14, 6.14, 7.32], "O12": [2.54, 11.28, 7.85], "O13": [1.26, 11.02, 2.43], "O14": [10.51, 5.24, 1.99], "O15": [5.25, 8.4, 5.93], "O16": [8.03, 5.24, 6.68], "O17": [10.33, 3.77, 10.89], "O18": [1.51, 1.32, -0.18], "O19": [10.34, 4.93, 7.31], "O20": [3.52, 6.74, 1.22], "O21": [10.3, 7.32, 6.8], "O22": [0.78, 2.41, 7.95], "O23": [7.03, 9.34, 4.1], "O24": [3.74, 6.77, 4.85], "O25": [6.07, 3.58, 7.82], "O26": [4.7, 3.18, 0.64], "O27": [0.74, 2.7, 3.22], "O28": [9.84, 6.08, 9.46], "O29": [2.83, 9.12, 6.83], "O30": [0.33, 7.08, 0.6], "O31": [8.21, 10.33, 1.95], "O32": [8.21, 3.77, 2.57], "O33": [4.35, 1.87, 6.59], "O34": [9.52, 1.55, 1.7], "O35": [2.28, 6.34, 6.64], "O36": [9.49, 0.78, 10.05], "O37": [1.32, 7.17, 3.48], "O38": [3.7, 0.89, 0.93], "O39": [1.83, 5.41, 9.43], "O40": [3.73, 10.24, 10.18], "O41": [3.15, 4.97, 3.31], "O42": [10.23, 10.97, 6.58], "O43": [1.46, 1.49, 5.5], "O44": [0.58, 9.13, 5.17], "O45": [6.75, 1.93, 5.93], "O46": [3.51, 2.12, 3.72], "O47": [2.32, 4.02, 0.86], "O48": [6.95, 8.31, 8.52], "O49": [8.75, 9.08, 10.48], "O50": [0.47, 4.95, 4.96], "O51": [6.54, 6.06, 4.81], "O52": [5.69, 9.83, 1.75], "O53": [7.14, 3.56, 0.11], "O54": [5.52, 7.39, 3.0], "O55": [8.14, 7.61, 2.1], "O56": [1.34, 7.93, 8.83], "O57": [5.59, 1.83, 9.49], "O58": [9.43, 2.62, 5.8], "O59": [5.1, 4.12, 5.14], "O60": [5.49, 11.17, 4.68], "O61": [5.88, 7.73, 0.26], "O62": [5.42, 10.62, 7.65], "O63": [3.34, 3.02, 9.01], "O64": [6.24, 2.22, 3.41], "O65": [7.73, 0.83, 7.91], "O66": [9.6, 9.26, 8.29], "O67": [8.37, 7.79, 5.57], "O68": [8.86, 3.25, 8.81], "O69": [8.22, 0.63, 4.18], "O70": [10.38, 9.05, 2.5], "O71": [9.11, 6.4, 3.88], "O72": [7.87, 10.01, 6.6], "Ti73": [10.1, 7.09, 2.41], "Ti74": [6.88, 0.27, 3.06], "Ti75": [0.61, 5.41, 10.81], "Ti76": [2.98, 2.71, 10.76], "Ti77": [8.49, 1.1, 5.98], "Ti78": [5.48, 0.38, 0.22], "Ti79": [4.95, 5.67, 3.89], "Ti80": [7.42, 7.51, 3.91], "Ti81": [9.43, 6.11, 5.74], "Ti82": [3.8, 7.49, 6.71], "Ti83": [4.58, 8.16, 1.65], "Ti84": [1.9, 1.37, 3.67], "Ti85": [1.07, 6.27, 8.04], "Ti86": [7.85, 9.9, 8.75], "Ti87": [0.51, 3.39, 6.18], "Ti88": [2.47, 10.56, 0.81], "Ti89": [1.44, 9.22, 3.44], "Ti90": [6.04, 1.59, 7.64], "Ti91": [1.59, 10.61, 6.23], "Ti92": [5.01, 2.14, 4.78], "Ti93": [0.11, 8.61, 9.93], "Ti94": [6.15, 4.94, 6.49], "Ti95": [5.8, 7.1, 9.22], "Ti96": [2.7, 2.28, 7.46], "Ti97": [3.92, 4.97, 1.14], "Ti98": [9.79, -0.08, 1.13], "Ti99": [6.17, 9.84, 5.77], "Ti100": [9.58, 9.05, 6.4], "Ti101": [9.91, 3.35, 2.09], "Ti102": [5.78, 3.96, 9.72], "Ti103": [6.61, 3.27, 1.87], "Ti104": [2.11, 5.84, 4.5], "Ti105": [8.69, 4.97, 8.52], "Ti106": [7.34, 8.94, 0.95], "Ti107": [10.29, 2.3, 9.58], "Ge108": [3.83, 9.94, 8.34]}}, "gap_in_hse06_ev": 4.27, "gap_in_r2scan_ev": 3.01, "levels": [{"charges": "+1/0", "above_valence_edge_in_hse06_ev": 1.04, "below_conduction_edge_in_hse06_ev": 3.23, "above_valence_edge_in_r2scan_ev": 0.38, "notes_on_hse06": ["Here a carrier lies mainly on the film's atoms beyond the defect's first neighbours at charge +1, in a trap that the film has anyway or that the defect made."]}, {"charges": "0/−1", "above_valence_edge_in_hse06_ev": 3.7, "below_conduction_edge_in_hse06_ev": 0.57, "above_valence_edge_in_r2scan_ev": 2.93, "notes_on_hse06": ["Here a carrier lies mainly on the film's atoms beyond the defect's first neighbours at charge −1, in a trap that the film has anyway or that the defect made."]}, {"charges": "−1/−2", "above_valence_edge_in_hse06_ev": 3.8, "below_conduction_edge_in_hse06_ev": 0.47, "above_valence_edge_in_r2scan_ev": 2.96, "notes_on_hse06": ["Here a carrier lies mainly on the film's atoms beyond the defect's first neighbours at charge −1, in a trap that the film has anyway or that the defect made."]}], "vertical_levels": [{"from_charge": "−2", "to_charge": "−1", "above_valence_edge_in_hse06_ev": 1.7, "below_conduction_edge_in_hse06_ev": 2.57}], "states_in_hse06": [{"charge": "+1", "unpaired_electrons": 1, "carriers": "some trapped elsewhere in the film", "lowest_of_the_charges_tried_at_fermi_levels": "below 1.04 eV", "formation_energy_in_r2scan_ev": 4.33, "correction_included_in_hse06_ev": 0.01, "bonds_of_the_added_Ge": "O at 1.79, O at 1.82, O at 1.85, O at 1.88, O at 1.88 Å", "atoms_with_most_spin": [{"atom": "O65", "spin": 0.72, "from_the_added_atom_angstrom": 4.5, "bonds": "Ti at 2.01, Ti at 2.11, Ti at 2.22 Å"}, {"atom": "O72", "spin": 0.25, "from_the_added_atom_angstrom": 4.4, "bonds": "Ti at 1.94, Ti at 2.06, Ti at 2.14, Ti at 2.28 Å"}], "other_minima": [{"uncorrected_energy_over_this_in_hse06_ev": 0.4, "unpaired_electrons": 1}, {"uncorrected_energy_over_this_in_hse06_ev": 0.64, "unpaired_electrons": 1, "carriers": "on or beside the defect"}], "unpaired_electrons_tried_in_either_method": [1], "starts": {"HSE06": 4, "r²SCAN": 9}, "largest_force_ev_per_angstrom": 0.016, "relaxed_positions_of_atoms_that_moved_over_0.15_angstrom": {"O40": [3.59, 10.21, 10.04], "O65": [7.74, 0.68, 7.87], "Ti90": [5.88, 1.63, 7.57]}}, {"charge": "0", "unpaired_electrons": 0, "lowest_of_the_charges_tried_at_fermi_levels": "above 1.04 eV and below 3.70 eV", "formation_energy_in_r2scan_ev": 4.71, "bonds_of_the_added_Ge": "O at 1.80, O at 1.83, O at 1.86, O at 1.88, O at 1.88 Å", "other_minima": [{"uncorrected_energy_over_this_in_hse06_ev": 0.2, "unpaired_electrons": 0}], "unpaired_electrons_tried_in_either_method": [0], "starts": {"HSE06": 2, "r²SCAN": 9}, "largest_force_ev_per_angstrom": 0.014, "relaxed_positions_of_atoms_that_moved_over_0.15_angstrom": {"O40": [3.59, 10.22, 10.03]}}, {"charge": "−1", "unpaired_electrons": 1, "carriers": "some trapped elsewhere in the film", "lowest_of_the_charges_tried_at_fermi_levels": "above 3.70 eV and below 3.80 eV", "formation_energy_in_r2scan_ev": 7.65, "correction_included_in_hse06_ev": 0.06, "bonds_of_the_added_Ge": "O at 1.81, O at 1.83, O at 1.86, O at 1.86, O at 1.88 Å", "atoms_with_most_spin": [{"atom": "Ti94", "spin": 0.75, "from_the_added_atom_angstrom": 5.7, "bonds": "O at 1.87, O at 1.96, O at 1.98, O at 2.02, O at 2.06, O at 2.70 Å"}], "other_minima": [{"uncorrected_energy_over_this_in_hse06_ev": 0.82, "unpaired_electrons": 1, "carriers": "on or beside the defect"}], "unpaired_electrons_tried_in_either_method": [1], "starts": {"HSE06": 3, "r²SCAN": 12}, "largest_force_ev_per_angstrom": 0.045, "relaxed_positions_of_atoms_that_moved_over_0.15_angstrom": {"O11": [5.04, 6.21, 7.44], "O40": [3.61, 10.27, 10.05]}}, {"charge": "−2", "unpaired_electrons": 0, "carriers": "on or beside the defect", "lowest_of_the_charges_tried_at_fermi_levels": "above 3.80 eV", "formation_energy_in_r2scan_ev": 10.61, "correction_included_in_hse06_ev": 0.11, "bonds_of_the_added_Ge": "O at 1.91, O at 2.04, O at 2.06, O at 2.25 Å", "other_minima": [{"uncorrected_energy_over_this_in_hse06_ev": -0.21, "unpaired_electrons": 2, "carriers": "some trapped elsewhere in the film"}], "unpaired_electrons_tried_in_either_method": [0, 2], "starts": {"HSE06": 2, "r²SCAN": 21}, "largest_force_ev_per_angstrom": 0.032, "relaxed_positions_of_atoms_that_moved_over_0.15_angstrom": {"O4": [4.37, 7.84, 8.52], "O9": [1.07, 9.75, 0.15], "O10": [2.97, 9.11, 2.43], "O11": [5.09, 5.94, 7.1], "O12": [2.42, 11.43, 7.71], "O32": [8.16, 3.71, 2.44], "O40": [4.08, 9.85, 11.04], "O43": [1.33, 1.56, 5.42], "O49": [8.87, 9.16, 10.54], "O52": [5.91, 9.83, 1.95], "O53": [7.06, 3.45, 0.03], "O57": [5.42, 1.59, 9.46], "O62": [5.49, 10.65, 7.46], "Ti78": [5.38, 0.22, 0.21], "Ti88": [2.56, 10.43, 1.08], "Ti89": [1.4, 9.14, 3.58], "Ti94": [6.14, 4.79, 6.41], "Ti95": [5.86, 7.16, 9.36]}}]}